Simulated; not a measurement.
{"formula": "YCo2ZnGe2", "space_group": "P-3m1", "property": "plasma frequency and Fermi velocity", "method": {"name": "r²SCAN", "program": "The DFT code and BoltzTraP2 26.3.1", "known_error": "In our tests on 28 metals, its plasma frequencies missed the measured ones by 13% in the median and were mostly too high, most of all in the magnets Fe and FeSn, at 1.7 and 2.6 times the measured."}, "notes": ["BoltzTraP2 interpolated the bands from 296 irreducible k-points. The sums over the Fermi surface are at 300 K, without spin–orbit coupling, averaged over magnetic domains. The plasma frequency is Drude's, unscreened. All electrons are taken to have one mean free path λ, which isn't calculated. Correlations that make electrons heavier are left out.", "These are the figures of the magnetic order that is given, and can change much with that order.", "The remaining notes are on the crystal's structure and ground state.", "r²SCAN puts the magnetic metals Cr, Fe and Co too low in energy beside many of their compounds, so one that has been made can seem unstable, most of all where that element is among its competing phases."], "caution": "The crystal's structure or ground state is in some doubt; see the notes after the results.", "structure": {"cell": {"a": 4.022, "c": 6.645}, "sites": [["Y", "1a", 0, 0, 0], ["Co", "2d", "1/3", "2/3", 0.366], ["Zn", "1b", 0, 0, 0.5], ["Ge", "2d", "1/3", "2/3", 0.7268]], "relaxed_in": "r²SCAN", "starting_structure": "a calculated one from the Alexandria database"}, "values": {"plasma_frequency_eV": 2.96, "rms_fermi_velocity_1e5_m_per_s": 3.15, "resistivity_times_mean_free_path_1e-16_ohm_m2": 19.5, "lowest_plasma_frequency_eV": 2.04, "highest_plasma_frequency_eV": 3.32, "resistivity_times_mean_free_path_along_best_axis_1e-16_ohm_m2": 16.1, "resistivity_times_mean_free_path_along_worst_axis_1e-16_ohm_m2": 34.1}, "ground_state": {"method": "r²SCAN", "program": "dft", "energy_above_hull_meV_per_atom": 61, "magnetic_order": "antiferromagnetic"}, "notes_on_the_results": {"notes": ["The plasma frequency is 3.32 eV in the ab plane and 2.04 along c, with a root mean square of 2.96. On their own k-mesh, these sums have 0.52 states per eV and atom at the Fermi level.", "The resistivity times λ is 16.1 × 10⁻¹⁶ Ω m² in the ab plane and 34.1 along c, with a harmonic mean of 19.5.", "The remaining notes are on the crystal's structure and ground state.", "DFT often gives a metal weak moments that the real one lacks, so this one's may not be real.", "In its magnetic order, a distortion strains the crystal by up to 0.2%, which is averaged out in the structure that is given."]}, "run_times": {"this_property": ["r²SCAN single point with band energies, 3 runs (12 atoms, 576 k-points, spin-polarised): from 49 s (bands at 112 k-points) to 74 s (bands at 320 k-points) on 16 vCPUs (AMD EPYC), summing to 3.0 min.", "BoltzTraP2, band interpolation and Boltzmann transport, 2 runs (12 atoms, 16 bands): 6 s (112 irreducible k-points) and 7 s (296 irreducible k-points) on 4 vCPUs (AMD EPYC).", "Together these used 49 vCPU-minutes."]}}